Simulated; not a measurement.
{"formula": "W5RuPt4", "space_group": "P4/mmm", "property": "orbital make-up of the electronic states", "method": {"name": "r²SCAN, with Löwdin's projections of the states", "program": "our DFT code", "known_error": "In our tests on 61 crystals, our DFT code and VASP agreed within 0.05 eV on a centre and 1 point on a share nine times in ten, but another choice of orbitals often changes a share by 10 to 60% of itself, and typically moves a centre by 0.1 eV, or by 0.3 for an early metal's d and 0.7 for a metal's p."}, "notes": ["Our DFT code projects the states on free atoms' orbitals, made orthogonal by Löwdin's method, and our own script averages over energy, so counts and shares are approximate.", "A shell's centre is the mean energy of the middle 80% of its filled states, over all its element's atoms, and its marks are the means around their 10% and 90% points. Its count includes its share of the bonds, so a formally empty shell has one too.", "Energies are from the Fermi level, and states are counted down to −12 eV, or −17 for W 5d. A shell may have gaps between its marks, so its centre is a mean and needn't be a level. Weight in a distant band can pull a mark far out, and the centre too.", "Densities of states are of both spins, and are converged to about 5%, except beside narrow peaks and in dips. Those at the Fermi level are averaged over about 0.1 eV, so beside a steep edge they take in its tail.", "The rest of the states lies in shells that aren't named, such as most elements' outer s, or in no orbital, as between the atoms. Most metals' empty p shells aren't projected on, so their neighbours' counts and shares take in part of that weight.", "These states are calculated without spin–orbit coupling, which would split Pt 5d and W 5d."], "structure": {"cell": {"a": 2.731, "c": 20.335}, "sites": [["W", "1a", 0, 0, 0], ["W", "2g", 0, 0, 0.2029], ["W", "2g", 0, 0, 0.4068], ["Ru", "1d", 0.5, 0.5, 0.5], ["Pt", "2h", 0.5, 0.5, 0.1013], ["Pt", "2h", 0.5, 0.5, 0.3033]], "relaxed_in": "r²SCAN", "starting_structure": "a calculated one from the Alexandria database"}, "values": {"filled_shells": {"W 5d": {"electrons_per_atom": 4.9, "centre_eV": -3.21, "lower_mark_eV": -6.5, "upper_mark_eV": -0.7}, "Ru 4d": {"electrons_per_atom": 7.2, "centre_eV": -3.12, "lower_mark_eV": -5.4, "upper_mark_eV": -1.0}, "Pt 5d": {"electrons_per_atom": 8.8, "centre_eV": -4.62, "lower_mark_eV": -6.8, "upper_mark_eV": -2.1}}, "states_at_the_fermi_level_per_eV_per_atom": 0.56, "mean_states_per_eV_per_atom_in_ranges_from_the_fermi_level": {"−1.5 to 0 eV": 0.66, "−0.3 to 0 eV": 0.62, "0 to 0.3 eV": 0.51, "0 to 1.5 eV": 0.73}, "shares_at_the_fermi_level_percent": {"W 5d": 54, "Pt 5d": 30, "Ru 4d": 9, "the rest": 7}, "states_at_the_fermi_level_per_eV_per_atom_of_its_element": {"W 5d": 0.61, "Ru 4d": 0.51, "Pt 5d": 0.43}}, "ground_state": {"method": "r²SCAN", "program": "our DFT code", "energy_above_hull_meV_per_atom": 90, "magnetic_order": "none"}, "notes_on_the_results": {"notes": ["Within 1.5 eV of the Fermi level the density of states, per eV and atom and averaged over about 0.1 eV, is highest (1.04) at +0.70 eV. Within 1.5 eV of the Fermi level it is lowest (0.49) at +0.15 eV."]}, "run_times": {"this_property": ["Our DFT code, r²SCAN single point with density of states (10 atoms, 507 k-points, 2,304-point k-mesh for the density of states): 14 s on 16 vCPUs (AMD EPYC)."]}}